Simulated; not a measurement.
{"formula": "Ca2CdSbP", "space_group": "Cmc2_1", "property": "spin–orbit splittings at the band edges", "method": {"name": "r²SCAN with spin–orbit coupling", "program": "dft", "known_error": "In our tests on 11 semiconductors with no atom heavier than tellurium, r²SCAN's split-off energies were typically 5% under the measured ones (in Carrier and Wei, arXiv:cond-mat/0403409), while its gaps are usually too narrow, and its spin splittings have had only one test against measurement (Sakano et al., arXiv:1205.3005)."}, "notes": ["The bands, and so the gap, were made self-consistent with spin–orbit coupling, with no atom moved.", "Coordinates of k are in the reciprocal axes of the conventional cell.", "The remaining notes are on the crystal's structure and ground state.", "Without spin–orbit coupling, a narrow gap in r²SCAN+rVV10 of a compound of Sb, Te, Hg or Tl can be too wide as well as too narrow."], "caution": "Some of these results are doubtful; see the notes after them.", "values": {"r²SCAN_gap_without_the_coupling_eV": 0.74, "r²SCAN_gap_with_the_coupling_eV": 0.66, "valence_top_at": "near k = (0.01, 0.01, 0)", "conduction_bottom_at": "zone-boundary point k = (0, 1, 0)", "valence_spin_splitting_meV": 16, "valence_spin_splitting_coefficient_α_eV_Å": 0.8, "conduction_spin_splitting_meV": 0, "conduction_spin_splitting_coefficient_α_eV_Å": "under 0.05"}, "structure": {"cell": {"a": 4.376, "b": 17.193, "c": 6.897}, "sites": [["Ca", "4a", 0, 0.0216, 0], ["Ca", "4a", 0, 0.1859, 0.2925], ["Cd", "4a", 0, 0.403, 0.1575], ["Sb", "4a", 0, 0.1811, 0.7917], ["P", "4a", 0, 0.4416, 0.7837]], "relaxed_in": "r²SCAN+rVV10", "starting_structure": "a calculated one, made by putting other elements into a structure from the Materials Project or the Crystallography Open Database and relaxing it with the learned potential PET-OMat"}, "ground_state": {"method": "r²SCAN+rVV10", "program": "dft", "energy_above_hull_meV_per_atom": 16, "magnetic_order": "none"}, "notes_on_the_results": {"notes": ["Without the coupling, the valence edge at Γ has three levels within 537 meV. With it, the second pair of levels there lies 274 meV lower than the first, and the third 704 meV lower. The closest fit to one threefold level has a split-off energy of 391 meV. That doesn't count as a value, since levels so far apart may be unrelated, and fit by chance.", "Without the coupling, the conduction edge isn't a threefold level that lies clear of the other bands, so it gets no split-off energy.", "Spins at the valence edge: the band's two branches lie 16 meV apart. The edge lies 0.010 Å⁻¹ from Γ, where time reversal makes them meet, and 4.6 meV higher than the band there. Near Γ they part by 2αk, with a linear coefficient α of 0.80 eV Å along [1 0 0] and next to nothing across it. The spins keep mostly to one axis, along [0 1 0]. Their component along it makes up 100% of their squared length, with each direction of k weighted by its splitting squared. Rashba's pattern makes up 53% of the spins' squared length, with the same weights.", "Spins at the conduction edge: the band's two branches lie within 1 meV of each other. Near the zone-boundary point k = (0, 1, 0) they have no splitting that is linear in k, or one with a coefficient under 0.05 eV Å. The fit gives about 0.022, which is too small to be resolved here."]}, "run_times": {"this_property": ["r²SCAN single point, 2 runs (10 atoms): 12 s (40 k-points) and 21 s (162 k-points) on 4 vCPUs (Intel Xeon).", "r²SCAN single point with band energies (10 atoms, 120 k-points, bands at 99 k-points): 21 s on 16 vCPUs (Intel Xeon).", "r²SCAN single point with band energies (10 atoms, 120 k-points, bands at 8 k-points): 18 s on 4 vCPUs (Intel Xeon).", "r²SCAN+SOC single point with band energies (10 atoms, 60 k-points, with a search for the band edges over many further k-points): 56 s on 16 vCPUs (Intel Xeon).", "Together these used 24 vCPU-minutes."]}}